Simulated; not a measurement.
{"formula": "GaTi4S8", "space_group": "F-43m", "property": "phonon spectrum", "method": {"name": "harmonic phonons by finite displacements in r²SCAN", "program": "Our DFT code for the forces and phonopy 4.13 for the interpolation, with our own scripts for the force constants and sums", "known_error": "In our tests of r²SCAN, 11 of 136 crystals with a measured structure had an imaginary mode, and in 7 crystals whose lowest mode was at 20i to 73i cm⁻¹, VASP's lay within 9 cm⁻¹ of it."}, "notes": ["The force constants are from frozen waves at 4 distinct wavevectors, on a superlattice that is at least 14 Å across.", "Its magnetic state has less symmetry than its space group, as has any distortion that comes with it, which can split modes, and where it makes two kinds of one named point, the softer is listed.", "The electrons are smeared by 0.15 eV, which weakens any anomaly that comes from the Fermi surface.", "The zone's boundary is listed only where a wave doubles the cell.", "The k-points can move a metal's low modes far: in our tests a denser mesh raised one by half in one metal, and made a large imaginary one real in another.", "The spectrum is that of this magnetic state, and weak moments that the real metal lacks could hide an instability.", "The dispersion's lines are in the reciprocal axes of the conventional cell, and run from Γ up to the wave that doubles the primitive cell. A point with * is interpolated, which is least sure for the lowest branches, and can make a real mode imaginary. The moments make some equivalent directions unlike. Each line is only one of those, and its indices don't say which.", "A negative frequency is an imaginary one.", "The remaining notes are on the crystal's structure and ground state.", "Without a U, r²SCAN can turn an insulating sulfide or selenide with moments into a metal, as r²SCAN did GaV₄S₈ in our tests, though most such metals had no gap in HSE06 either.", "r²SCAN can give a metal moments that are too large, or that the real one lacks, and can choose the wrong order."], "caution": "Some of these results are doubtful; see the notes after them.", "values": {"has_imaginary_modes": true, "most_imaginary_frequency_cm-1": -59, "most_imaginary_at": "X", "highest_frequency_cm-1": 396, "optical_frequencies_at_gamma_cm-1": [86, 86, 90, 124, 125, 125, 152, 162, 193, 193, 193, 224, 225, 225, 239, 241, 244, 273, 273, 274, 283, 283, 285, 291, 291, 293, 297, 299, 340, 340, 341, 372, 378, 386, 386, 390], "frequencies_at_zone_boundary_cm-1": {"X": [-59, 75, 80, 94, 96, 108, 110, 111, 119, 168, 175, 175, 176, 194, 207, 216, 223, 234, 236, 257, 259, 260, 278, 286, 287, 287, 288, 290, 290, 291, 292, 338, 339, 343, 371, 372, 373, 374, 380], "L": [70, 71, 93, 95, 95, 100, 111, 119, 134, 143, 146, 164, 201, 203, 218, 228, 232, 233, 242, 244, 261, 262, 263, 281, 286, 286, 290, 291, 291, 293, 294, 339, 340, 341, 368, 368, 371, 376, 396]}, "dispersion_cm-1": {"(ζ, 0, 0)": {"ζ = 0": [0, 0, 0, 86, 86, 90, 124, 125, 125, 152, 162, 193, 193, 193, 224, 225, 225, 239, 241, 244, 273, 273, 274, 283, 283, 285, 291, 291, 293, 297, 299, 340, 340, 341, 372, 378, 386, 386, 390], "ζ = 1/2*": [35, 50, 81, 86, 93, 101, 117, 118, 121, 142, 162, 180, 185, 201, 227, 228, 228, 230, 238, 255, 257, 260, 277, 284, 285, 285, 287, 293, 294, 295, 295, 339, 340, 340, 372, 372, 380, 382, 387], "ζ = 1": [-59, 75, 80, 94, 96, 108, 110, 111, 119, 168, 175, 175, 176, 194, 207, 216, 223, 234, 236, 257, 259, 260, 278, 286, 287, 287, 288, 290, 290, 291, 292, 338, 339, 343, 371, 372, 373, 374, 380]}, "(ζ, ζ, 0)": {"ζ = 0": [0, 0, 0, 86, 86, 90, 124, 125, 125, 152, 162, 193, 193, 193, 224, 225, 225, 239, 241, 244, 273, 273, 274, 283, 283, 285, 291, 291, 293, 297, 299, 340, 340, 341, 372, 378, 386, 386, 390], "ζ = 1/2*": [68, 68, 90, 95, 102, 102, 108, 112, 122, 143, 143, 186, 188, 201, 221, 227, 233, 233, 242, 244, 252, 262, 269, 280, 286, 287, 288, 291, 292, 293, 297, 339, 340, 340, 368, 369, 372, 380, 391], "ζ = 1": [63, 63, 87, 87, 91, 108, 111, 111, 119, 167, 169, 175, 175, 191, 192, 221, 221, 234, 235, 257, 257, 261, 276, 286, 286, 288, 289, 289, 290, 291, 293, 339, 339, 342, 369, 370, 370, 373, 381]}, "(ζ, ζ, ζ)": {"ζ = 0": [0, 0, 0, 86, 86, 90, 124, 125, 125, 152, 162, 193, 193, 193, 224, 225, 225, 239, 241, 244, 273, 273, 274, 283, 283, 285, 291, 291, 293, 297, 299, 340, 340, 341, 372, 378, 386, 386, 390], "ζ = 1/4*": [43, 43, 78, 89, 91, 102, 118, 118, 122, 147, 151, 181, 196, 198, 226, 228, 229, 236, 242, 244, 265, 266, 267, 282, 285, 285, 291, 293, 293, 295, 296, 340, 340, 340, 371, 374, 378, 380, 393], "ζ = 1/2": [70, 71, 93, 95, 95, 100, 111, 119, 134, 143, 146, 164, 201, 203, 218, 228, 232, 233, 242, 244, 261, 262, 263, 281, 286, 286, 290, 291, 291, 293, 294, 339, 340, 341, 368, 368, 371, 376, 396]}}, "density_of_states": {"bin_width_cm-1": 20, "percent_of_modes": [0, 1, 1, 3, 7, 8, 2, 4, 3, 5, 3, 10, 7, 4, 21, 0, 5, 2, 10, 3], "percent_imaginary": 0.2}, "mean_frequency_cm-1": null, "zero_point_energy_meV_per_atom": null, "vibrational_entropy_J_per_K_mol_atoms": null, "isochoric_heat_capacity_J_per_K_mol_atoms": null}, "structure": {"cell": {"a": 9.999}, "sites": [["Ga", "4a", 0, 0, 0], ["Ti", "16e", 0.3874, 0.3874, 0.3874], ["S", "16e", 0.1324, 0.1324, 0.1324], ["S", "16e", 0.6241, 0.6241, 0.6241]], "relaxed_in": "r²SCAN", "starting_structure": "a calculated one from the Materials Project"}, "ground_state": {"method": "r²SCAN", "program": "our DFT code", "energy_above_hull_meV_per_atom": 0, "magnetic_order": "antiferromagnetic"}, "notes_on_the_results": {"notes": ["The imaginary modes weren't calculated again with more k-points, although too few can make one where the bands are steep.", "There are imaginary modes at 1 of the 4 wavevectors that were calculated. The lowest calculated mode is 59i cm⁻¹ at X. It has 71% of its kinetic energy on Ti and 28% on S. Ti moves furthest. So in r²SCAN the crystal would distort at 0 K, but that functional can invent such a mode in a magnetic metal. In our test it gave a stable ferromagnet (hcp Co) a mode of about 250i cm⁻¹ in two codes, where PBEsol has a real one at 266 cm⁻¹.", "The sums over the modes don't count as values, since they need every mode to be real. With every imaginary mode, which is 0.2% of all, taken as a real one of the same size, the sums over the zone give a mean frequency of 234 cm⁻¹, a zero-point energy of 43.4 meV per atom, and at 298 K an entropy of 26.4 and a heat capacity of 22.2 J/(K·mol of atoms). The lowest gap in the spectrum runs from 299 to 338 cm⁻¹.", "The forces are those of its calculated antiferromagnetic order at 0 K."]}, "run_times": {"this_property": ["Our DFT code, r²SCAN single point, 55 runs (spin-polarised): from 29 s (26 atoms, 256 k-points) to 10 min (52 atoms, 128 k-points) on 16 vCPUs, summing to 3.0 h.", "phonopy, phonon spectrum and thermal properties from given force constants (13 atoms): 2 s on 4 vCPUs (Intel Xeon).", "phonopy, phonon density of states from given force constants (13 atoms): 2 s on 4 vCPUs (Intel Xeon).", "phonopy, phonon dispersion from given force constants (13 atoms): 1 s on 4 vCPUs (Intel Xeon).", "Together these used 48 vCPU-hours."]}}